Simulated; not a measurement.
{"formula": "K3Na2SnP3", "space_group": "Cmce", "property": "point defect", "of": {"defect": "Ni on Sn's site"}, "method": {"name": "r²SCAN+rVV10 supercell at one k-point, searched from several starting structures in PBEsol, corrected for its size, and set against HSE06's band edges", "program": "VASP 6.6.1, with our DFT code for the band edges and the permittivity, and pydefect 0.10.1 for the correction", "known_error": "Twenty-nine levels of Ti to Cu, nearly all in tetrahedral semiconductors, were 0.2 eV from measured ones on average, but both in gaps of over 3.5 eV were 0.8 too high; formation energies were 0.5 eV off for Schottky and Frenkel pairs, nearly all in halides, and a like calculation of neutral oxygen vacancies was 0.8 eV off."}, "notes": ["Charges from +4 to −4 were calculated, in a supercell of 72 atoms whose images lie 10.5 Å apart. There, at one mean-value k-point, away from Γ, VASP relaxed 53 defect structures with PBEsol, and then, with r²SCAN+rVV10, the best at each charge that the defect held. A relaxation stops, often at its first step in the second functional, once it is predicted to gain under 4 meV more in the first or 8 meV in the second, and that gain is counted. One that runs out of steps may have up to 50 meV left. The size correction (after Kumagai and Oba) uses a static permittivity of 8.6 to 13.2 by axis.", "The remaining notes are on the crystal's structure and ground state.", "The gap in r²SCAN+rVV10 is typically 20 to 30% too narrow, by our tests."], "caution": "Some of these results are doubtful; see the notes after them.", "values": {"host_band_gap_eV": 1.82, "stable_charges": [2, 1, 0, -1], "transition_levels": [{"charges": "+2/+1", "above_valence_band_eV": 0.36, "below_conduction_band_eV": 1.46}, {"charges": "+1/0", "above_valence_band_eV": 0.64, "below_conduction_band_eV": 1.18}, {"charges": "0/-1", "above_valence_band_eV": 0.95, "below_conduction_band_eV": 0.88}], "formation_energy_with_fermi_level_at_valence_band_top_eV": {"+3": 0.95, "+2": 0.82, "+1": 1.18, "0": 1.82, "-1": 2.77, "-2": 4.6, "-3": 7.04}, "formation_energy_with_fermi_level_in_mid_gap_eV": 1.82, "growth_for_these_energies": {"favours_the_defect": "most", "chemical_potentials_from_elements_at_0_K_eV": {"Ni": -0.34, "Sn": -0.6}, "in_equilibrium_with": ["solid Na₃P from the Materials Project", "solid K₂NaP (structure by analogy)", "solid K₂NiP₂ from the Materials Project"]}, "unpaired_electrons": {"+2": null, "+1": 1, "0": null, "-1": 3}, "capture_of_a_carrier": {"charge_before": -1, "captures": "hole", "zero_phonon_line_eV": 0.95, "relaxation_energy_eV": 0.29, "mean_phonon_energy_meV": 24, "huang_rhys_factor": 11.8, "classical_barrier_to_nonradiative_capture_eV": 0.38, "emission_peak_if_radiative_eV": 0.66, "emission_width_at_300_K_eV": 0.3}}, "structure": {"cell": {"a": 19.827, "b": 6.617, "c": 14.904}, "sites": [["K", "8f", 0, 0.2359, 0.1802], ["K", "16g", 0.1673, 0.228, 0.8239], ["Na", "8d", 0.0808, 0, 0], ["Na", "8d", 0.2446, 0, 0], ["Sn", "8d", 0.4114, 0, 0], ["P", "8f", 0, 0.2043, 0.407], ["P", "16g", 0.1583, 0.2205, 0.604]], "relaxed_in": "r²SCAN+rVV10", "starting_structure": "a calculated one from the Materials Project"}, "ground_state": {"method": "r²SCAN+rVV10", "program": "our DFT code", "energy_above_hull_meV_per_atom": 0, "magnetic_order": "none"}, "notes_on_the_results": {"notes": ["Aligned by the mean electrostatic potential, HSE06's valence-band top lies 0.27 eV below r²SCAN+rVV10's, and its conduction-band bottom 0.10 eV above r²SCAN+rVV10's, whose gap is 1.45 eV with the supercell's settings. These values leave out spin–orbit coupling, which hardly changes the ground state's gap. Unless it is said below, a deep level stays put while those edges move, so its depth changes by that edge's shift.", "At a charge of −1, with three unpaired electrons and 63% of the atoms' spin on one Ni, it has 4 P at 2.34 to 2.47 Å, where Sn had 4 P at 2.54 to 2.61 Å. At a charge of 0, with two unpaired electrons and 63% of the atoms' spin on one Ni, it has 4 P at 2.30 Å, where Sn had 4 P at 2.54 to 2.61 Å. At a charge of +1, with one unpaired electron and 36% of the atoms' spin on one Ni, it has 3 P at 2.13 to 2.26 Å and 1 Sn at 2.45 Å, where Sn had 4 P at 2.54 to 2.61 Å (of which 1 P is now 3.52 Å away), and lies 1.3 Å off the site, and one P atom has moved 2.6 Å towards the defect's site, and two P have formed a bond of 2.19 Å. At a charge of +2, it has 4 P at 2.15 to 2.39 Å and 1 Sn at 2.57 Å, where Sn had 4 P at 2.54 to 2.61 Å, and lies 1.1 Å off the site, and one P atom has moved 2.6 Å off its site, and two P have formed a bond of 2.14 Å.", "At a charge of −1 the defect can capture a hole from the valence-band top, which frees 0.95 eV. The atoms then move, by 2.8 amu^½ Å in mass-weighted distance, and give 0.29 eV to phonons, so the emission peaks at 0.66 eV. Of that relaxation, 0.13 eV is the correction for the cell's size, mostly for the ions' polarisation beyond it. The motion and its forces are only those within the cell. By the forces that set off that motion, the phonons' mean energy is 24 meV, and so the Huang–Rhys factor is 12. That makes the band 0.20 eV wide at half its height in the cold, and 0.30 eV at 300 K. The two states' parabolas cross 0.38 eV up, which is the classical barrier to capture without light. Any error in HSE06's gap passes into these energies. Stiff modes rule the phonons' mean energy, so the Huang–Rhys factor is a lower bound. This isn't the light of a transition within Ni's own d or f shells, which wasn't calculated. In our tests in GaN, this method's emission peaks were 0.15 to 0.9 eV too low.", "Where Ni has a partly filled d or f shell, its levels are less sure, since r²SCAN misplaces such a shell. The spin isn't settled, since with two unpaired electrons the charge of +2 lies only about 0.09 eV higher than with none; and with four unpaired electrons the charge of 0 lies only about 0.10 eV higher than with two.", "These numbers aren't settled, and are only for information. With the Fermi level at the valence-band top, the formation energy came out at 1.34 eV at a charge of +4.", "With the Fermi level at the valence-band top, the formation energy is 9.49 eV at a charge of −4. By these runs that charge is never stable, and in a larger cell the defect may not keep it.", "The size correction reaches 1.5 eV, so the energy at a charge of −3 is less sure. Only the nearest neighbours are listed, so longer bonds may be left out."]}, "run_times": {"this_property": ["Our DFT code, r²SCAN single point (36 atoms, 12 k-points): 25 s on 4 vCPUs (AMD EPYC).", "Our DFT code, r²SCAN single point (36 atoms, 48 k-points): 17 s on 16 vCPUs (AMD EPYC).", "Our DFT code, r²SCAN single point with band energies, 3 runs (36 atoms): from 10 s (24 k-points, bands at 4 k-points) to 27 s (12 k-points, bands at 59 k-points) on 16 vCPUs (AMD EPYC), summing to 57 s.", "Our DFT code, HSE06 single point with band energies (36 atoms, 6 k-points, bands at 2 k-points): 2.8 min on 32 vCPUs (Intel Xeon).", "Our DFT code, r²SCAN DFPT Γ-point phonons, permittivity and Born charges with their ground state (36 atoms, 16 k-points, further k-points of its own for the field's response): 3.0 min on 16 vCPUs (AMD EPYC).", "pydefect, finite-size charge corrections, 59 runs: 1 to 4 s each on 4 vCPUs, summing to 2.3 min.", "Its runs, timed or not, include those on the perfect crystal, and any on an element, but not those behind its hull of competing phases."]}}